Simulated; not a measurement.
{"formula": "PtGeO4", "space_group": "C2/m", "property": "relaxed structure and formation energy", "method": {"name": "r²SCAN+rVV10", "program": "our DFT code", "known_error": "On layered crystals in our tests, it missed measured formation enthalpies by 0.08 eV per atom and volumes by 1.9% on average. Its competing phases and elements may have used any of our builds. Put on one zero, their energies agreed within 0.13 meV per atom in nine of ten, but about one magnetic run in fifty ended in another state."}, "notes": ["DFT took every step of the relaxation. No distortion of lower symmetry was looked for, except any that an order of spins or orbitals brings, so the crystal may be unstable against one.", "The values with spin–orbit coupling rest on a further run, with no atom moved. All the others leave it out. In our tests on six compounds, our DFT code and VASP differed by 0.01 eV per atom on average in the coupling's effect on the formation energy.", "The hull is built from a list of measured and predicted phases of these elements, in the same method. Most of those were relaxed by a learned potential and then loosely by DFT, which in a few left the potential's cell as it was.", "In our tests the cohesive energies of 22 transition metals missed by 0.4 eV per atom on average, and a compound carries its elements' errors in proportion.", "A label such as O1 counts that element's sites, in the structure's order.", "The formation energy is relative to fcc Pt, diamond Ge and O₂ molecules.", "Our list of phases has no other structure of this formula, so none was compared.", "In our tests on compounds of Rh, Ir, Pd, Pt or Au with oxygen or a halogen, the gap in r²SCAN+rVV10 was typically 30 to 50% narrower than HSE06's, which may itself be too wide."], "caution": "Some of these results are doubtful; see the notes after them.", "values": {"formation_energy_eV_per_atom": -1.169, "energy_above_hull_meV_per_atom": 119, "cohesive_energy_eV_per_atom": 4.77, "band_gap_eV": 2.21, "gap_is_direct": false, "least_direct_gap_eV": 2.33, "density_g_per_cm3": 8.21, "volume_Å3_per_atom": 11.18, "magnetic_order": "none", "formation_energy_with_spin_orbit_eV_per_atom": -1.181, "band_gap_with_spin_orbit_eV": 2.26, "least_direct_gap_with_spin_orbit_eV": 2.33, "dimensions_of_bonding": 2, "is_polar": false, "nearest_neighbours_Å": {"Ge–O": 1.9, "Pt–O": 2.01}, "neighbours": {"Pt": "6 O (4 at 2.01 and 2 at 2.02 Å) [PtO₆ octahedron, angles 79 to 101°]", "Ge": "6 O (2 at 1.90 and 4 at 1.95 Å) [GeO₆ octahedron, angles 80 to 100°]", "O1": "2 Ge at 1.95 Å and 1 Pt at 2.02 Å", "O2": "1 Ge at 1.90 Å and 2 Pt at 2.01 Å"}, "shortest_distances_of_other_pairs_Å": {"Pt–Pt": 2.98, "Ge–Ge": 2.98, "Pt–Ge": 2.99}, "lowest_mixture_of_other_formulas": [{"formula": "GeO2", "space_group": "P4_2/mnm", "share_of_atoms": 0.5, "formation_energy_eV_per_atom": -1.903, "structure_is_from": "the Materials Project"}, {"formula": "PtO2", "space_group": "Pnnm", "share_of_atoms": 0.5, "formation_energy_eV_per_atom": -0.671, "structure_is_from": "the Materials Project"}], "energy_above_that_mixture_meV_per_atom": 119}, "structure": {"cell": {"a": 10.161, "b": 2.978, "c": 5.186, "beta": 121.25}, "sites": [["Pt", "2a", 0, 0, 0], ["Ge", "2d", 0, 0.5, 0.5], ["O", "4i", 0.1098, 0, 0.4546], ["O", "4i", 0.3899, 0, 0.0705]], "relaxed_in": "r²SCAN+rVV10", "before_relaxation": {"source": "a calculated one from the Alexandria database", "space_group": "C2/m", "cell": {"a": 11.177, "b": 3.029, "c": 5.26, "beta": 112.79}, "sites": [["Pt", "2a", 0, 0, 0], ["Ge", "2d", 0, 0.5, 0.5], ["O", "4i", 0.0944, 0, 0.4192], ["O", "4i", 0.4052, 0, 0.1021]]}}, "notes_on_the_results": {"notes": ["Through its 6 O, Pt shares edges with 2 Pt and 4 Ge. Through its 6 O, Ge shares edges with 4 Pt and 2 Ge.", "The strongest bonds, judged by their lengths, form layers, and the shortest contact between those is O–O at 2.95 Å.", "Started from a learned potential's guess instead, DFT relaxes the crystal into another form, which isn't clearly lower.", "No moments survive from a start with parallel spins.", "The band gap is indirect, from a point near k = (0, 0.33, 0.5) to the zone-boundary point k = (0, 0, 0.5). The least direct gap lies at the zone-boundary point k = (0, 0, 0.5). Here k is in the reciprocal axes of the conventional cell."]}, "run_times": {"relaxation_and_ground_state": ["The learned potential PET-MAD, first guess at the structure, which DFT may not use (6 atoms): 10 s on 4 vCPUs (Intel Xeon).", "Our DFT code, r²SCAN+rVV10 single point, 3 runs (6 atoms): from 6 s (96 k-points) to 8 s (135 k-points, spin-polarised) on 4 vCPUs (AMD EPYC), summing to 22 s.", "Our DFT code, r²SCAN+rVV10 relaxation, 4 runs (6 atoms): from 7 s (96 k-points, 7 steps) to 12 s (135 k-points, 6 steps) on 4 vCPUs (AMD EPYC), summing to 42 s.", "Our DFT code, r²SCAN+rVV10 relaxation, 2 runs (6 atoms, 2 steps): 6 s (588 k-points) and 7 s (560 k-points) on 16 vCPUs (AMD EPYC).", "Our DFT code, r²SCAN+rVV10 single point with band energies, 2 runs (6 atoms, 135 k-points): 6 s (bands at 15 k-points) and 9 s (bands at 216 k-points) on 4 vCPUs (AMD EPYC).", "Our DFT code, r²SCAN+rVV10+SOC single point with band energies (6 atoms, 96 k-points, bands at 13 k-points): 10 s on 4 vCPUs (AMD EPYC).", "Together these used 10 vCPU-minutes."]}}